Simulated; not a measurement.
{"formula": "Nb3SnC2", "space_group": "P6_3/mmc", "property": "relaxed structure and formation energy", "method": {"name": "r²SCAN", "program": "dft", "known_error": "On alloys and other crystals with few anions or none in our tests, it missed measured formation enthalpies by 0.05 eV per atom and volumes by 1.5% on average. Its competing phases and elements may have used any of our builds. Put on one zero, their energies agreed within 0.13 meV per atom in nine of ten, but about one magnetic run in fifty ended in another state."}, "notes": ["A learned potential took the relaxation's first steps, and DFT finished it. No distortion of lower symmetry was looked for, except any that an order of spins or orbitals brings, so the crystal may be unstable against one.", "The values with spin–orbit coupling rest on a further run, with no atom moved. All the others leave it out.", "The hull is built from a list of measured and predicted phases of these elements, in the same method. Most of those were relaxed by a learned potential and then loosely by DFT, which in a few left the potential's cell as it was.", "In our tests the cohesive energies of 22 transition metals missed by 0.4 eV per atom on average, and a compound carries its elements' errors in proportion.", "The states at the Fermi level are averaged over about 0.1 eV.", "A label such as Nb1 counts that element's sites, in the structure's order.", "Our list of phases has no other structure of this formula, so none was compared.", "r²SCAN puts grey tin, the reference for Sn, about 0.1 eV per atom too far below white tin, the metal (against the real difference in Mehl et al., arXiv:2010.07168). So a metal's formation energy can be about 0.1 eV too high for each Sn atom, as our fit to measured intermetallics also finds, with a wide scatter. That changes its energy above the hull only where elemental Sn is a competing phase."], "values": {"formation_energy_eV_per_atom": -0.53, "energy_above_hull_meV_per_atom": 34, "cohesive_energy_eV_per_atom": 6.83, "band_gap_eV": 0.0, "states_at_fermi_level_per_eV_per_atom": 0.48, "unenhanced_sommerfeld_coefficient_mJ_per_K2_per_mol_of_atoms": 1.12, "density_g_per_cm3": 8.19, "volume_Å3_per_atom": 14.23, "magnetic_order": "none", "formation_energy_with_spin_orbit_eV_per_atom": -0.53, "band_gap_with_spin_orbit_eV": 0.0, "states_at_fermi_level_with_spin_orbit_per_eV_per_atom": 0.48, "dimensions_of_bonding": 3, "is_polar": false, "nearest_neighbours_Å": {"Nb–C": 2.18, "Nb–Sn": 3.0}, "neighbours": {"Nb1": "6 C at 2.26 Å and 12 Nb (6 at 3.10 and 6 at 3.18 Å) [NbC₆ octahedron]", "Nb2": "3 C at 2.18 Å, 3 Sn at 3.00 Å and 9 Nb (3 at 3.10 and 6 at 3.18 Å)", "Sn": "6 Nb at 3.00 Å and 6 Sn at 3.18 Å [anticuboctahedron]", "C": "6 Nb (3 at 2.18 and 3 at 2.26 Å) [CNb₆ octahedron]"}, "lowest_mixture_of_other_formulas": [{"formula": "Nb2SnC", "space_group": "P6_3/mmc", "share_of_atoms": 0.5, "formation_energy_eV_per_atom": -0.486, "structure_is_from": "the Materials Project"}, {"formula": "Nb6C5", "space_group": "P3_112", "share_of_atoms": 0.458, "formation_energy_eV_per_atom": -0.702, "structure_is_by_analogy": true}, {"formula": "Sn", "share_of_atoms": 0.042}], "energy_above_that_mixture_meV_per_atom": 34}, "structure": {"cell": {"a": 3.185, "c": 19.447}, "sites": [["Nb", "2a", 0, 0, 0], ["Nb", "4f", "1/3", "2/3", 0.1283], ["Sn", "2b", 0, 0, 0.25], ["C", "4f", "1/3", "2/3", 0.5676]], "relaxed_in": "r²SCAN", "before_relaxation": {"source": "a calculated one from the Alexandria database", "space_group": "P6_3/mmc", "cell": {"a": 3.219, "c": 19.451}, "sites": [["Nb", "2a", 0, 0, 0], ["Nb", "4f", "1/3", "2/3", 0.1271], ["Sn", "2b", 0, 0, 0.25], ["C", "4f", "1/3", "2/3", 0.5683]]}}, "notes_on_the_results": {"notes": ["Through its 6 C, Nb1 shares edges with 12 Nb, and corners with 6 Nb (Nb–C–Nb 177°). Through its 3 C, Nb2 shares edges with 3 Nb, and corners with 9 Nb (Nb–C–Nb 94 to 177°). That count leaves out Sn.", "The formation energy is relative to bcc Nb, grey Sn and graphite.", "No lower state came from starting with parallel or opposed spins."]}, "run_times": {"relaxation_and_ground_state": ["The learned potential PET-MAD, first guess at the structure, which DFT may not use (12 atoms): 9 s on 4 vCPUs (Intel Xeon).", "r²SCAN single point, 10 runs (12 atoms): from 9 s to 43 s (both of those: 242 k-points, spin-polarised, light settings) on 4 vCPUs, summing to 3.7 min.", "r²SCAN single point, 2 runs (24 atoms, 144 k-points, spin-polarised, light settings): 20 to 32 s each on 16 vCPUs (Intel Xeon).", "r²SCAN relaxation (12 atoms, 288 k-points, 6 steps): 8 s on 16 vCPUs (Intel Xeon).", "r²SCAN single point with band energies (12 atoms, 288 k-points, bands at 153 k-points): 8 s on 16 vCPUs (AMD EPYC).", "r²SCAN single point with density of states (12 atoms, 162 k-points, 1,296-point k-mesh for the density of states): 12 s on 4 vCPUs (AMD EPYC).", "r²SCAN+SOC single point with density of states (12 atoms, 162 k-points, 1,296-point k-mesh for the density of states): 18 s on 16 vCPUs (AMD EPYC).", "Together these used 39 vCPU-minutes."]}}